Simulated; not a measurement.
{"title": "Dissociative adsorption, on bare Rh(111): AlMe₂(OiPr) monomer dissociates at its bond to Me", "sort": "dissociative adsorption", "process": "Steps of this sort occur in chemical vapour and atomic layer deposition. These molecules and this surface are one of many combinations that were calculated for comparison, and need not be a working process.", "equation": "AlMe₂(OiPr) → AlMe(OiPr)* + Me*", "notation": "A star marks what is bound to the surface. Me is methyl and OiPr is isopropoxo. AlMe₂(OiPr) arrives as a monomer. Such compounds can form dimers or chains, and the energies leave out what it takes to part those.", "surface": "bare Rh(111)", "molecules": ["AlMe₂(OiPr), isopropoxodimethylaluminium (DMAI)"], "series": [{"series": "on several surfaces: AlMe₂(OiPr) monomer dissociates at its bond to Me", "what_changes": "the surface", "here": "bare Rh(111)"}, {"series": "on bare Rh(111): a precursor of Al dissociates at its bond to Me", "what_changes": "the rest of the precursor", "here": "AlMe₂(OiPr) monomer"}], "method": {"slab": "The slab was cut from the bulk crystal, with 4 atomic layers. The lowest 2 are held at the bulk's places. The cell has r²SCAN+rVV10's own lattice constants. For this record DFT relaxed all but the 32 held atoms of the slab's 64 (Rh₆₄), in a periodic cell of 10.71 by 10.71 Å at 120° (0.99 nm²) that is 25 Å high.", "dft": "Plane-wave PAW DFT in our DFT code, with a cutoff of 540 eV (around which the plane waves fade out), a 3×3 mesh of k-points centred on Γ, Gaussian smearing of 0.2 eV and a dipole correction. Each gas is one molecule in a box, at the same cutoff. Structures were converged on r²SCAN+rVV10's own forces, to 0.03 eV/Å unless a doubt says otherwise, by our optimiser, in which a learned potential only chooses the next point. Each energy is then a single point with a search for lower electronic states, magnetic ones included. That search keeps the metal's magnetic order. The values in rev-vdW-DF2 and RPBE are such single points on r²SCAN+rVV10's structures, and not those methods' own minima or saddles. RPBE has no dispersion term, so can put a state that dispersion binds, as it does a large adsorbed molecule, far too high.", "search": "Paths were searched with the potential PET-MAD (PET-MAD-S 1.6, learned from r²SCAN without spin), with D3(BJ) added. From 4 choices of reacting atoms it relaxed 224 poses with the bonds half made, tried to climb from 32 of them to saddles, and drove the bonds from 20 other starts, and found 19 paths, repeats included. The choices were of these sorts: over one Rh atom; with the molecule's Al brought to a Rh atom bonded to nine Rh, and its C to a Rh atom bonded to nine Rh. A second learned potential made 170 further searches for saddles and relaxed 200 poses of the adsorbed gas. The path that is given began as the second potential's proposal. 4 of the lowest paths were then tried in DFT. The record gives one that runs downhill from the gas if there is one, and otherwise the lowest, preferring those without side reactions. A lower path, or another reaction altogether, may exist. Any barrier between the gas and the path's start wasn't searched for in DFT."}, "known_errors": ["This sort of step missed our check against measurements. Against 10 barriers from the gas to the dissociation of H₂, CH₄ and NH₃ on elemental metals, derived from experiments, r²SCAN+rVV10 was off by 0.34 eV on average (55% of their mean size), and too low in 9. Of 24 differences over 0.3 eV between those cases, r²SCAN+rVV10 had the right sign in 24, and was off by 0.26 eV (35%) on average. Most of the references are for a rigid face, where ours relaxes. That of H₂ on Ru is on the way in from the gas, where ours is a later saddle. No precursor was checked.", "In 97 random steps of this kind, searched with one potential, a second search with twice the tries found a path more than 0.1 eV lower, or one with no barrier, in 16, where barriers averaged 0.9 eV. Three slower ones hadn't ended, and neither search can find a mechanism that wasn't among its routes.", "On our structures, mostly of non-metals, VASP's single points repeated 133 of r²SCAN+rVV10's barriers to 0.008 eV on average (1% of their mean size), and 159 reaction energies to 0.012 eV (1%). A finer k-mesh moved such values by under 0.01 eV on average (under 1%), and by 0.17 eV at most.", "Energies are electronic ones, extrapolated to no smearing, with no zero-point, thermal or entropy terms and no spin–orbit coupling. They hold for this slab and coverage, and the slab's size wasn't varied for this case."], "doubts": ["Some of these results are doubtful; see the notes after them."], "reacting_bonds": {"site_and_mechanism": "with the molecule's Al brought to a Rh atom bonded to nine Rh, and its C to a Rh atom bonded to nine Rh", "bonds_to_break": ["Al65–C66"], "pairs_that_the_search_drew_together": ["Al65–Rh55", "C66–Rh56"]}, "outcome": "No barrier was found along this path. DFT followed it downhill to the reacted state. It starts 2.78 eV below the reactants apart, with the gas's nearest atom 2.1 Å from one of the surface's. That took a rough scan of the bonds' lengths out of a shallow minimum, which rose by no more than 0.01 eV.", "values": [{"quantity": "barrier from the path's start to its end", "definition": "No saddle was found, in r²SCAN+rVV10. The other methods didn't test that.", "eV": {"r²SCAN+rVV10": 0.0}}, {"quantity": "reaction energy", "definition": "The energy of the path's end less that of the reactants apart. It's negative where the step releases energy. The product is the minimum in which this path ends, and may not be the lowest.", "eV": {"r²SCAN+rVV10": -2.82, "rev-vdW-DF2": -2.33, "RPBE": -0.43}, "agreement": "The slab's 2 methods with dispersion agree on the sign, and span 0.49 eV, or 17% of r²SCAN+rVV10's value. RPBE, without dispersion, has the same sign as r²SCAN+rVV10."}, {"quantity": "reaction energy to the lowest product found", "definition": "The same equation's energy, to the lowest product of a separate search over sites and conformers, which a learned potential proposed and DFT relaxed. No path to that product was calculated. This case's series take this value. Its route or site, before it relaxed: with the molecule's Al brought to a Rh atom bonded to nine Rh, and its C to a Rh atom bonded to nine Rh. In it Al65 is bonded to O77, C70, Rh60, Rh59 and Rh55; C66 is bonded to H68, H69, H67, Rh52, Rh51 and Rh56.", "eV": {"r²SCAN+rVV10": -2.87, "rev-vdW-DF2": -2.44, "RPBE": -0.54}, "agreement": "The slab's 2 methods with dispersion agree on the sign, and span 0.43 eV, or 15% of r²SCAN+rVV10's value. RPBE, without dispersion, has the same sign as r²SCAN+rVV10."}], "notes": ["In rev-vdW-DF2 the atoms' moments differ much from r²SCAN+rVV10's in the surface before the step, the path's start and the path's end.", "In RPBE the atoms' moments differ much from r²SCAN+rVV10's in the surface before the step, the path's start and the path's end."], "states": {"about": "All of these are r²SCAN+rVV10's, unless a key names another method. An atom's number is its place in the cell, and a bonded neighbour is any atom within about 1.3 times the sum of the covalent radii, which at a saddle can be a mere contact. Energies count from the surface before the step, with any arriving gas far away. Atoms' moments are Hirshfeld's. Where a molecule has no bound empty level, its LUMO is a state of its box. A d band's centre is taken from 10 eV below the Fermi level to 5 eV above. The dipole is the whole cell's, and is positive where its positive end is on top.", "in_order": [{"state": "the surface before the step", "is": "a minimum", "bonded_neighbours_Å": {"Rh55": "9 Rh at 2.66 to 2.68", "Rh56": "9 Rh at 2.66 to 2.68"}, "bader_charges_e": {"Rh55": -0.05, "Rh56": -0.05}, "moments_muB": {"cell": 0.5, "Rh55": -0.46, "Rh56": -0.46}, "work_function_eV": 5.22, "d_band_centres_from_the_fermi_level_eV": {"Rh55": -1.95, "Rh56": -1.95}, "cell's_moment_by_method_muB": {"r²SCAN+rVV10": 0.5, "rev-vdW-DF2": 0.0, "RPBE": 0.0}, "dipole_e_Å": 0.01}, {"state": "the arriving gas", "is": "a molecule of AlC₅H₁₃O", "lengths_Å": {"Al65–C66": 1.94}, "bonded_neighbours_Å": {"Al65": "O77 1.70, C66 1.94, C70 1.95", "C66": "H68 1.09, H69 1.09, H67 1.09, Al65 1.94"}, "bader_charges_e": {"Al65": 2.4, "C66": -0.76}, "homo_lumo_gap_eV": {"r²SCAN+rVV10": 5.97}}, {"state": "the path's start", "is": "a minimum", "energy_eV": -2.78, "lengths_Å": {"Al65–C66": 2.37, "Al65–Rh55": 2.47, "C66–Rh56": 2.14}, "bonded_neighbours_Å": {"Rh55": "Al65 2.47, 9 Rh at 2.64 to 2.77", "Rh56": "C66 2.14, Al65 2.50, 9 Rh at 2.66 to 2.81", "Al65": "O77 1.78, C70 1.95, C66 2.37, Rh55 2.47, Rh56 2.50, Rh51 2.81", "C66": "H69 1.09, H67 1.10, H68 1.11, Rh56 2.14, Al65 2.37"}, "bader_charges_e": {"Rh55": -0.5, "Rh56": -0.21, "Al65": 2.35, "C66": -0.34, "sum over the atoms from the gas": 0.53}, "moments_muB": {"cell": 1.27, "Rh55": -0.19, "Rh56": -0.11, "Al65": 0.0, "C66": -0.01}, "work_function_eV": 4.27, "dipole_e_Å": 0.53, "other_bonds_since_the_reactants": "Rh51–Al65, Rh51–O77 and Rh56–Al65 formed"}, {"state": "the path's end", "is": "a minimum", "energy_eV": -2.82, "lengths_Å": {"Al65–C66": 2.79, "Al65–Rh55": 2.43, "C66–Rh56": 2.12}, "bonded_neighbours_Å": {"Rh55": "Al65 2.43, 9 Rh at 2.64 to 2.78", "Rh56": "C66 2.12, Al65 2.52, 9 Rh at 2.63 to 2.79", "Al65": "O77 1.78, C70 1.95, Rh55 2.43, Rh56 2.52, Rh51 2.82", "C66": "H69 1.09, H67 1.10, H68 1.16, Rh56 2.12, Rh53 2.37"}, "bader_charges_e": {"Rh55": -0.56, "Rh56": -0.26, "Al65": 2.3, "C66": -0.27, "sum over the atoms from the gas": 0.58}, "moments_muB": {"cell": 1.47, "Rh55": -0.18, "Rh56": -0.1, "Al65": 0.0, "C66": 0.0}, "work_function_eV": 4.23, "dipole_e_Å": 0.55, "other_bonds_since_the_reactants": "Rh51–Al65, Rh51–O77, Rh53–C66, Rh53–H68 and Rh56–Al65 formed"}]}, "structures": {"about": "Positions in Å of the reacting groups and the atoms that hold them, with the vacuum along +z. The slab is periodic in its plane, so two bonded atoms may be printed a cell apart. The minima and saddles are r²SCAN+rVV10's.", "the path's start": "Rh51 2.64 1.53 12.58; Rh53 2.66 6.20 12.50; Rh55 5.39 1.53 12.50; Rh56 4.02 3.93 12.70; Al65 4.40 2.36 14.60; C66 3.74 4.63 14.69; H67 3.18 4.01 15.42; H68 3.08 5.51 14.60; H69 4.66 4.98 15.17; C70 5.46 2.29 16.24; H71 6.35 2.93 16.15; H72 5.82 1.28 16.43; H73 4.90 2.62 17.13; C74 1.90 -0.44 15.71; C75 1.98 1.07 15.77; C76 0.61 1.73 15.73; O77 2.81 1.58 14.73; H78 1.35 -0.84 16.57; H79 2.89 -0.89 15.67; H80 1.35 -0.75 14.80; H81 2.48 1.36 16.71; H82 0.69 2.82 15.70; H83 0.07 1.40 14.82; H84 0.01 1.43 16.59", "the path's end": "Rh51 2.64 1.53 12.59; Rh53 2.66 6.19 12.55; Rh55 5.39 1.53 12.50; Rh56 4.00 3.93 12.66; Al65 4.44 2.37 14.58; C66 3.43 4.96 14.42; H67 2.74 4.37 15.03; H68 2.87 5.98 14.38; H69 4.31 5.24 15.01; C70 5.31 2.71 16.30; H71 6.18 3.36 16.17; H72 5.67 1.77 16.74; H73 4.64 3.18 17.02; C74 2.01 -0.40 15.73; C75 2.03 1.12 15.80; C76 0.64 1.71 15.75; O77 2.82 1.66 14.74; H78 1.49 -0.82 16.60; H79 3.02 -0.81 15.69; H80 1.47 -0.73 14.83; H81 2.52 1.43 16.73; H82 0.67 2.80 15.74; H83 0.11 1.37 14.85; H84 0.05 1.38 16.61"}, "notes_on_the_results": {"doubts": ["In r²SCAN+rVV10 this slab is slightly lower with weak magnetic moments, which are probably an artefact of the functional.", "The path's start is a minimum at -2.78 eV in r²SCAN+rVV10, in which Al65–C66 parted already. No saddle was located for that, and the path covers only the way on from there."]}, "run_times": ["search for the step's paths with the learned potential PET-MAD and D3(BJ) (84 atoms): 4,375 s on 16 vCPUs (AMD EPYC).", "first guesses at the step's saddles with the learned potential PET-MAD and D3(BJ) (84 atoms): 527 s on 16 vCPUs (AMD EPYC).", "searches for saddles and their ends with a learned potential, and not DFT, 3 runs (84 atoms): 31 to 146 s each on one shared H100.", "turning groups about their bonds, with no energies: 3 s on 4 vCPUs (AMD EPYC).", "relaxations with a learned potential, and not DFT, 2 runs (84 atoms): 70 to 79 s each on one shared H100.", "checks of the proposed structures with the learned potential PET-MAD and D3(BJ), 2 runs (84 atoms): 19 to 183 s each on 8 vCPUs (AMD EPYC).", "r²SCAN+rVV10 relaxation in our DFT code, with the learned potential PET-MAD choosing the steps, 9 runs (64 to 84 atoms): 102 to 2,291 s each on 16 vCPUs (AMD EPYC, Intel Xeon).", "r²SCAN+rVV10 single point in our DFT code, with a search for lower electronic states, 11 runs (64 to 84 atoms): 386 to 1,831 s each on 16 vCPUs (AMD EPYC, Intel Xeon, Intel Xeon 6975P-C).", "r²SCAN+rVV10 relaxation of a molecule in our DFT code, with the learned potential PET-MAD choosing the steps (20 atoms): 46 s on 8 vCPUs (AMD EPYC).", "r²SCAN+rVV10 single point of a molecule in our DFT code, with a search for lower electronic states (20 atoms): 35 s on 8 vCPUs (AMD EPYC).", "r²SCAN+rVV10 search for saddles and their ends in our DFT code, with the learned potential PET-MAD choosing the steps (84 atoms): 8,819 s on 16 vCPUs (AMD EPYC).", "search for the lowest product with the learned potential PET-MAD and D3(BJ) (84 atoms): 292 s on 16 vCPUs (Intel Xeon).", "rev-vdW-DF2 single point in our DFT code, with a search for lower electronic states, 2 runs (64 to 84 atoms): 254 to 601 s each on 16 vCPUs (AMD EPYC, Intel Xeon).", "RPBE single point in our DFT code, with a search for lower electronic states, 2 runs (64 to 84 atoms): 376 to 439 s each on 16 vCPUs (Intel Xeon).", "rev-vdW-DF2 single point of a molecule in our DFT code, with a search for lower electronic states (20 atoms): 29 s on 8 vCPUs (AMD EPYC).", "RPBE single point of a molecule in our DFT code, with a search for lower electronic states (20 atoms): 18 s on 8 vCPUs (AMD EPYC).", "rev-vdW-DF2 single points on 2 structures in our DFT code, with a search for lower electronic states (84 atoms): 2,099 s on 16 vCPUs (Intel Xeon).", "RPBE single points on 2 structures in our DFT code, with a search for lower electronic states (84 atoms): 471 s on 16 vCPUs (AMD EPYC).", "r²SCAN+rVV10 force constants by finite differences in our DFT code, 3 runs (64 to 84 atoms): 1,712 to 4,922 s each on 16 vCPUs (AMD EPYC, Intel Xeon).", "r²SCAN+rVV10 force constants by finite differences in our DFT code (20 atoms): 292 s on 8 vCPUs (AMD EPYC)."]}